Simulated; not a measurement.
{"formula": "Na2LaAcTe4", "space_group": "P2/m", "property": "relaxed structure and formation energy", "method": {"name": "r²SCAN+rVV10", "program": "dft", "known_error": "On compounds with a large volume per atom in our tests, it missed measured formation enthalpies by 0.06 eV per atom and volumes by 1.7% on average."}, "notes": ["A learned potential took the relaxation's first steps, and DFT finished it. No distortion of lower symmetry was looked for, except any that an order of spins or orbitals brings, so the crystal may be unstable against one.", "The values with spin–orbit coupling rest on a further run, with no atom moved. All the others leave it out.", "The hull is built from a list of measured and predicted phases of these elements, in the same method. Most of those were relaxed by a learned potential and then loosely by DFT, which in a few left the potential's cell as it was.", "A label such as Na1 counts that element's sites, in the structure's order.", "The formation energy is relative to bcc Na, double hcp La, fcc Ac and trigonal Te.", "Our list of phases has no other structure of this formula, so none was compared.", "Actinium has no stable isotope, so this crystal is radioactive.", "The gap in r²SCAN+rVV10 is typically 20 to 30% too narrow, by our tests.", "With spin–orbit coupling a gap in r²SCAN+rVV10 is usually too narrow, so it needn't be nearer the real one than the gap without."], "values": {"formation_energy_eV_per_atom": -1.645, "energy_above_hull_meV_per_atom": 3, "cohesive_energy_eV_per_atom": 4.19, "band_gap_eV": 1.82, "gap_is_direct": false, "least_direct_gap_eV": 1.85, "density_g_per_cm3": 5.43, "volume_Å3_per_atom": 35.23, "magnetic_order": "none", "formation_energy_with_spin_orbit_eV_per_atom": -1.639, "band_gap_with_spin_orbit_eV": 1.61, "least_direct_gap_with_spin_orbit_eV": 1.63, "dimensions_of_bonding": 3, "is_polar": false, "nearest_neighbours_Å": {"La–Te": 3.24, "Na–Te": 3.25, "Ac–Te": 3.31}, "neighbours": {"Na1": "6 Te at 3.25 Å [NaTe₆ octahedron]", "Na2": "6 Te (4 at 3.31 and 2 at 3.32 Å) [NaTe₆ octahedron]", "La": "6 Te (2 at 3.24 and 4 at 3.25 Å) [LaTe₆ octahedron]", "Ac": "6 Te at 3.31 Å [AcTe₆ octahedron]", "Te1": "2 La at 3.25 Å, 3 Na (1 at 3.25 and 2 at 3.31 Å) and 1 Ac at 3.31 Å", "Te2": "1 La at 3.24 Å, 3 Na (2 at 3.25 and 1 at 3.32 Å) and 2 Ac at 3.31 Å"}, "lowest_mixture_of_other_formulas": [{"formula": "NaAcTe2", "space_group": "R-3m", "share_of_atoms": 0.5, "formation_energy_eV_per_atom": -1.651, "structure_is_by_analogy": true}, {"formula": "NaLaTe2", "space_group": "R-3m", "share_of_atoms": 0.5, "formation_energy_eV_per_atom": -1.645, "structure_is_by_analogy": true}], "energy_above_that_mixture_meV_per_atom": 3}, "structure": {"cell": {"a": 7.894, "b": 4.683, "c": 8.115, "beta": 110.03}, "sites": [["Na", "1a", 0, 0, 0], ["Na", "1f", 0, 0.5, 0.5], ["La", "1e", 0.5, 0.5, 0], ["Ac", "1g", 0.5, 0, 0.5], ["Te", "2m", 0.2528, 0, 0.7573], ["Te", "2n", 0.2484, 0.5, 0.2429]], "relaxed_in": "r²SCAN+rVV10", "before_relaxation": {"source": "a calculated one from the Alexandria database", "space_group": "P2/m", "cell": {"a": 8.005, "b": 4.717, "c": 8.172, "beta": 109.91}, "sites": [["Na", "1a", 0, 0, 0], ["Na", "1f", 0, 0.5, 0.5], ["La", "1e", 0.5, 0.5, 0], ["Ac", "1g", 0.5, 0, 0.5], ["Te", "2m", 0.2573, 0, 0.7588], ["Te", "2n", 0.2528, 0.5, 0.2441]]}}, "notes_on_the_results": {"notes": ["Through its 6 Te, Na1 shares edges with 6 Na, 4 La and 2 Ac, and corners with 6 Ac. Through its 6 Te, Na2 shares edges with 6 Na, 2 La and 4 Ac, and corners with 6 La. Through its 6 Te, La shares edges with 6 Na, 2 La and 4 Ac, and corners with 6 Na. Through its 6 Te, Ac shares edges with 6 Na, 4 La and 2 Ac, and corners with 6 Na.", "No moments survive from a start with parallel spins.", "The band gap is indirect, from a point near k = (0.03, 0.09, −0.04) to the zone-boundary point k = (0.5, 0.5, −0.5). The least direct gap lies at Γ. Here k is in the reciprocal axes of the conventional cell."]}, "run_times": {"relaxation_and_ground_state": ["The learned potential PET-MAD, first guess at the structure, which DFT may not use (8 atoms): 21 s on 4 vCPUs (Intel Xeon).", "r²SCAN+rVV10 single point, 2 runs (8 atoms): 26 s (24 k-points) and 59 s (32 k-points, spin-polarised) on 4 vCPUs (Intel Xeon).", "r²SCAN+rVV10 relaxation (8 atoms, 32 k-points, 9 steps): 4.3 min on 4 vCPUs (Intel Xeon).", "r²SCAN+rVV10 relaxation (8 atoms, 128 k-points, 3 steps): 51 s on 16 vCPUs (Intel Xeon).", "r²SCAN+rVV10 single point with band energies (8 atoms, 32 k-points, bands at 96 k-points): 22 s on 16 vCPUs (Intel Xeon).", "r²SCAN+rVV10 single point with band energies, 3 runs (8 atoms, 32 k-points): from 29 s (bands at 8 k-points) to 46 s (bands at 27 k-points) on 4 vCPUs (Intel Xeon), summing to 1.8 min.", "r²SCAN+rVV10+SOC single point with band energies, 2 runs (8 atoms, 24 k-points): 48 s (bands at 14 k-points) and 2.4 min (with a search for the band edges over many further k-points) on 16 vCPUs.", "Together these used 1.7 vCPU-hours."]}}